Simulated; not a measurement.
{"formula": "Ag2NbVS4", "space_group": "P-6m2", "property": "magnetic moments under pressure", "method": {"name": "r²SCAN, from cells of slightly less and more volume with the shape and atoms relaxed, at 0 K", "program": "dft", "known_error": "In our tests of r²SCAN on three strongly magnetic metals, the net moment's fall with pressure was within 12% of the measured one in two of them, but three times too small in YFe₂, and in 29 crystals whose d ln m/d ln V was 1 or more, another meta-GGA found no magnetic order in half, and typically differed by a factor of two in the rest."}, "notes": ["The remaining notes are on the crystal's structure and ground state.", "r²SCAN can give a metal moments that are too large, or that the real one lacks, and can choose the wrong order."], "caution": "The crystal's structure or ground state is in some doubt; see the notes after the results.", "structure": {"cell": {"a": 3.314, "c": 15.515}, "sites": [["Ag", "2g", 0, 0, 0.2546], ["Nb", "1c", "1/3", "2/3", 0], ["V", "1f", "2/3", "1/3", 0.5], ["S", "2g", 0, 0, 0.1004], ["S", "2g", 0, 0, 0.4083]], "relaxed_in": "r²SCAN", "starting_structure": "a calculated one from the Open Quantum Materials Database"}, "values": {"log_moment_slope_with_log_volume": 3.95, "hydrostatic_bulk_modulus_GPa": 76.6}, "ground_state": {"method": "r²SCAN", "program": "dft", "energy_above_hull_meV_per_atom": 16, "magnetic_order": "antiferromagnetic"}, "notes_on_the_results": {"notes": ["With 2% less and more volume (steps of 0.02 in ln V), and the shape and atoms relaxed, in the same magnetic order, the pressure changes by +1.59 and −1.47 GPa, which is a bulk modulus of 76.6 GPa. Each 1% of volume changes a by 0.45% and c by 0.10%.", "The integral of the spin density's size, which is 0.19 μB per atom, changes by −8.44% when squeezed and by +7.37% when stretched, so d ln m/d ln V is 3.95.", "The remaining notes are on the crystal's structure and ground state.", "In its magnetic order, a distortion strains the crystal by up to 0.3% and shifts atoms by up to 0.05 Å, which is averaged out in the structure that is given.", "The ground state's bands, in r²SCAN, touch or overlap only slightly, and that functional can close a real gap."]}, "run_times": {"this_property": ["r²SCAN relaxation in a fixed cell, 6 runs (16 atoms, 336 k-points, spin-polarised): from 50 s (3 steps) to 68 s (4 steps) on 16 vCPUs (AMD EPYC), summing to 5.6 min."]}}